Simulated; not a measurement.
{"formula": "CsCd2Cl5", "space_group": "Cmcm", "property": "effective masses", "method": {"name": "r²SCAN+rVV10 without spin–orbit coupling or phonons, as the bare bands' conductivity masses, averaged over each edge's carriers at 300 K", "program": "The DFT code and BoltzTraP2 26.3.1", "known_error": "In our tests against HSE06 with spin–orbit coupling, r²SCAN's mean masses were 8% off for the electrons of 12 semiconductors and 13% off for the holes of nine, which were mostly too light."}, "notes": ["A carrier's mass is the harmonic mean over directions.", "The distance to the next band is the least at one k-point, among the states within 0.1 eV of the edge.", "Coordinates of k are in the reciprocal axes of the conventional cell.", "The remaining notes are on the crystal's structure and ground state.", "The gap of a halide in r²SCAN+rVV10 is typically 25 to 35% too narrow, by our tests."], "structure": {"cell": {"a": 5.554, "b": 11.962, "c": 13.255}, "sites": [["Cs", "4c", 0, -0.0012, 0.25], ["Cd", "8f", 0, 0.3522, 0.0584], ["Cl", "4c", 0, 0.2886, 0.25], ["Cl", "8f", 0, 0.1593, 0.5284], ["Cl", "8f", 0, 0.4447, 0.6187]], "relaxed_in": "r²SCAN+rVV10", "starting_structure": "a calculated one from the Alexandria database"}, "values": {"electron_mass_mₑ": 0.48, "electron_masses_by_direction_mₑ": {"along c": 0.42, "along a": 0.45, "along b": 0.59}, "electron_density_of_states_mass_mₑ": 0.47, "effective_density_of_conduction_states_at_300_K_per_cm3": 8.1e+18, "conduction_bottom_at": "Γ", "distance_to_the_next_conduction_band_eV": 0.6, "hole_mass_mₑ": 1.5, "hole_masses_by_direction_mₑ": {"along c": 0.57, "along b": 7.1, "along a": 24}, "hole_density_of_states_mass_mₑ": 3.6, "effective_density_of_valence_states_at_300_K_per_cm3": 1.7e+20, "valence_top_at": "zone-boundary point k = (0, 1, 0)", "distance_to_the_next_valence_band_eV": 0.15}, "ground_state": {"method": "r²SCAN+rVV10", "program": "dft", "energy_above_hull_meV_per_atom": 44, "magnetic_order": "none"}, "run_times": {"this_property": ["r²SCAN+rVV10 single point with band energies, 6 runs (16 atoms, 24 k-points): from 8 s (bands at 34 k-points) to 54 s (bands at 320 k-points) on 16 vCPUs, summing to 3.2 min.", "r²SCAN+rVV10 single point with band energies (16 atoms, 24 k-points, bands at 1 k-point): 24 s on 4 vCPUs (Intel Xeon).", "BoltzTraP2, band interpolation and Boltzmann transport (16 atoms, 6 bands, 517 irreducible k-points): 13 s on 4 vCPUs (AMD EPYC).", "Together these used 53 vCPU-minutes."]}}